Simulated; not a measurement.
{"series": "Wet etching by HF, with 3 further water molecules: MH with three M′H₃ groups, one of which leaves", "what_changes": "the elements M and M′", "about": "These values are gathered from the members' own records, and the series may have further members that aren't given here. A pair of members is compared in the methods that have both. The methods disagree on it if two put it in opposite orders, each by more than any stated margin, and it's otherwise too close to tell if one is within that margin. Signs are counted likewise. A percentage is null where the mean size is within the margin. Agreement between methods doesn't show that they're right.", "quantities": [{"quantity": "the free-energy barrier at 25 °C, in kJ/mol, as the largest rise from the separate reactants, their complex or an intermediate", "methods_and_checks": ["Each cluster is a free molecule, whose name gives the bond that breaks after a dash, or as atoms 1 and 2 of its SMILES, and one step's rate isn't a film's etch rate. The functionals' values are def2-TZVPD single points by PySCF 2.15.1, in SMD water unless another continuum is named, on B3LYP-D4's structures, which a learned potential proposed, and with B3LYP-D4's vibrations. Any CCSD(T) is Psi4 1.11's DLPNO, with MP2's correction to the basis limit and ωB97M-V's solvation. The separate reactants are the cluster alone, and the etchant with its waters, each at 1 mol/L but for water, which is pure. Every method's barrier is along the path whose top is the lowest found by ωB97M-V, though it may start from a minimum beside that path, and every method's highest free energy is on that same path, which needn't be the lowest by the other methods. These calculations missed their check against measurements. ωB97M-V's barriers are 13 kJ/mol (17%) off on average for molecules in water, and order 49 of 53 clearly different pairs rightly, but its differences are about as far off as the measured ones are large. Against films' etch rates it's 27 kJ/mol (30%) off for Si, Ge and their compounds, and 44 (54%) too low for metals' oxides. It orders only 24 of 35 clear pairs of films rightly, and wrongly makes nitride faster than silica in dilute HF, and Ge slower than Si in H₂O₂."], "members": [{"member": "SiH(SiH₃)₂–SiH₃", "note": "Direct.", "ωB97M-V": 119.2, "PBE0-D3(BJ)": 125.9, "r²SCAN-D4": 120.8, "LC-ωPBE-D3(BJ)": 132.0, "CCSD(T)": 135.5, "ωB97M-V in C-PCM": 129.0}, {"member": "SiH(GeH₃)₂–GeH₃", "note": "Associative.", "ωB97M-V": 105.8, "PBE0-D3(BJ)": 110.5, "r²SCAN-D4": 105.0, "LC-ωPBE-D3(BJ)": 122.6, "ωB97M-V in C-PCM": 124.8}, {"member": "GeH(SiH₃)₂–SiH₃", "note": "Direct.", "ωB97M-V": 187.2, "PBE0-D3(BJ)": 185.9, "r²SCAN-D4": 179.4, "LC-ωPBE-D3(BJ)": 195.2, "ωB97M-V in C-PCM": 198.6}, {"member": "GeH(GeH₃)₂–GeH₃", "note": "Direct.", "ωB97M-V": 164.5, "PBE0-D3(BJ)": 169.9, "r²SCAN-D4": 161.4, "LC-ωPBE-D3(BJ)": 177.0, "ωB97M-V in C-PCM": 178.5}], "agreement": {"margin": 4.0, "all methods": {"on_each_member's_sign": {"agree": 4, "disagree": 0}, "on_each_pair's_order": {"agree": 6, "disagree": 0}}, "PBE0-D3(BJ) against ωB97M-V": {"on_each_member's_sign": {"agree": 4, "disagree": 0}, "on_each_pair's_order": {"agree": 6, "disagree": 0}, "mean_difference": 3.88, "mean_absolute_difference_as_percent_of_the_mean_size": 3.1, "mean_absolute_difference_in_changes_between_members_as_percent_of_their_mean_size": 8.5}, "r²SCAN-D4 against ωB97M-V": {"on_each_member's_sign": {"agree": 4, "disagree": 0}, "on_each_pair's_order": {"agree": 6, "disagree": 0}, "mean_difference": -2.52, "mean_absolute_difference_as_percent_of_the_mean_size": 2.3, "mean_absolute_difference_in_changes_between_members_as_percent_of_their_mean_size": 10.5}, "LC-ωPBE-D3(BJ) against ωB97M-V": {"on_each_member's_sign": {"agree": 4, "disagree": 0}, "on_each_pair's_order": {"agree": 6, "disagree": 0}, "mean_difference": 12.5, "mean_absolute_difference_as_percent_of_the_mean_size": 8.7, "mean_absolute_difference_in_changes_between_members_as_percent_of_their_mean_size": 9.2}, "ωB97M-V in C-PCM against ωB97M-V": {"on_each_member's_sign": {"agree": 4, "disagree": 0}, "on_each_pair's_order": {"agree": 6, "disagree": 0}, "mean_difference": 13.6, "mean_absolute_difference_as_percent_of_the_mean_size": 9.4, "mean_absolute_difference_in_changes_between_members_as_percent_of_their_mean_size": 10.4}}}, {"quantity": "the path's highest free energy above the separate reactants at 25 °C, in kJ/mol", "methods_and_checks": ["Each cluster is a free molecule, whose name gives the bond that breaks after a dash, or as atoms 1 and 2 of its SMILES, and one step's rate isn't a film's etch rate. The functionals' values are def2-TZVPD single points by PySCF 2.15.1, in SMD water unless another continuum is named, on B3LYP-D4's structures, which a learned potential proposed, and with B3LYP-D4's vibrations. Any CCSD(T) is Psi4 1.11's DLPNO, with MP2's correction to the basis limit and ωB97M-V's solvation. The separate reactants are the cluster alone, and the etchant with its waters, each at 1 mol/L but for water, which is pure. Every method's barrier is along the path whose top is the lowest found by ωB97M-V, though it may start from a minimum beside that path, and every method's highest free energy is on that same path, which needn't be the lowest by the other methods. These calculations missed their check against measurements. ωB97M-V's barriers are 13 kJ/mol (17%) off on average for molecules in water, and order 49 of 53 clearly different pairs rightly, but its differences are about as far off as the measured ones are large. Against films' etch rates it's 27 kJ/mol (30%) off for Si, Ge and their compounds, and 44 (54%) too low for metals' oxides. It orders only 24 of 35 clear pairs of films rightly, and wrongly makes nitride faster than silica in dilute HF, and Ge slower than Si in H₂O₂."], "members": [{"member": "SiH(SiH₃)₂–SiH₃", "ωB97M-V": 119.2, "PBE0-D3(BJ)": 125.9, "r²SCAN-D4": 120.8, "LC-ωPBE-D3(BJ)": 132.0, "CCSD(T)": 135.5, "ωB97M-V in C-PCM": 129.0}, {"member": "SiH(GeH₃)₂–GeH₃", "ωB97M-V": 105.8, "PBE0-D3(BJ)": 110.5, "r²SCAN-D4": 105.0, "LC-ωPBE-D3(BJ)": 122.6, "ωB97M-V in C-PCM": 124.8}, {"member": "GeH(SiH₃)₂–SiH₃", "ωB97M-V": 187.2, "PBE0-D3(BJ)": 185.9, "r²SCAN-D4": 179.4, "LC-ωPBE-D3(BJ)": 195.2, "ωB97M-V in C-PCM": 198.6}, {"member": "GeH(GeH₃)₂–GeH₃", "ωB97M-V": 164.5, "PBE0-D3(BJ)": 169.9, "r²SCAN-D4": 161.4, "LC-ωPBE-D3(BJ)": 177.0, "ωB97M-V in C-PCM": 178.5}], "agreement": {"margin": 4.0, "all methods": {"on_each_member's_sign": {"agree": 4, "disagree": 0}, "on_each_pair's_order": {"agree": 6, "disagree": 0}}, "PBE0-D3(BJ) against ωB97M-V": {"on_each_member's_sign": {"agree": 4, "disagree": 0}, "on_each_pair's_order": {"agree": 6, "disagree": 0}, "mean_difference": 3.88, "mean_absolute_difference_as_percent_of_the_mean_size": 3.1, "mean_absolute_difference_in_changes_between_members_as_percent_of_their_mean_size": 8.5}, "r²SCAN-D4 against ωB97M-V": {"on_each_member's_sign": {"agree": 4, "disagree": 0}, "on_each_pair's_order": {"agree": 6, "disagree": 0}, "mean_difference": -2.52, "mean_absolute_difference_as_percent_of_the_mean_size": 2.3, "mean_absolute_difference_in_changes_between_members_as_percent_of_their_mean_size": 10.5}, "LC-ωPBE-D3(BJ) against ωB97M-V": {"on_each_member's_sign": {"agree": 4, "disagree": 0}, "on_each_pair's_order": {"agree": 6, "disagree": 0}, "mean_difference": 12.5, "mean_absolute_difference_as_percent_of_the_mean_size": 8.7, "mean_absolute_difference_in_changes_between_members_as_percent_of_their_mean_size": 9.2}, "ωB97M-V in C-PCM against ωB97M-V": {"on_each_member's_sign": {"agree": 4, "disagree": 0}, "on_each_pair's_order": {"agree": 6, "disagree": 0}, "mean_difference": 13.6, "mean_absolute_difference_as_percent_of_the_mean_size": 9.4, "mean_absolute_difference_in_changes_between_members_as_percent_of_their_mean_size": 10.4}}}, {"quantity": "the free energy of the whole reaction with the neutral reagent, between separate molecules with no explicit water at 25 °C, in kJ/mol", "methods_and_checks": ["Each cluster is a free molecule, whose name gives the bond that breaks after a dash, or as atoms 1 and 2 of its SMILES, and one step's rate isn't a film's etch rate. The functionals' values are def2-TZVPD single points by PySCF 2.15.1, in SMD water unless another continuum is named, on B3LYP-D4's structures, which a learned potential proposed, and with B3LYP-D4's vibrations. Any CCSD(T) is Psi4 1.11's DLPNO, with MP2's correction to the basis limit and ωB97M-V's solvation. The separate reactants are the cluster alone, and the etchant with its waters, each at 1 mol/L but for water, which is pure.", "Against eight measured equilibria, ωB97M-V's net reactions are 28 kJ/mol (109%) too favourable for the four in which HF replaces a borate's OH, and 6 (47%) off on average for the rest.", "Against the NBS tables (Wagman et al., J. Phys. Chem. Ref. Data 11, Suppl. 2, 1982), ωB97M-V in SMD hydrates a lone HF 14 kJ/mol (43%) too weakly, and a water 4 kJ/mol (16%) too strongly, which by itself makes the side with HF too high."], "members": [{"member": "SiH(SiH₃)₂–SiH₃", "ωB97M-V": -92.4, "PBE0-D3(BJ)": -68.5, "r²SCAN-D4": -85.0, "LC-ωPBE-D3(BJ)": -76.4, "CCSD(T)": -84.6, "ωB97M-V in C-PCM": -93.7}, {"member": "SiH(GeH₃)₂–GeH₃", "ωB97M-V": -82.4, "PBE0-D3(BJ)": -62.7, "r²SCAN-D4": -78.5, "LC-ωPBE-D3(BJ)": -71.2, "CCSD(T)": -75.9, "ωB97M-V in C-PCM": -81.9}, {"member": "GeH(SiH₃)₂–SiH₃", "ωB97M-V": -25.9, "PBE0-D3(BJ)": -7.2, "r²SCAN-D4": -21.2, "LC-ωPBE-D3(BJ)": -14.5, "CCSD(T)": -12.6, "ωB97M-V in C-PCM": -24.1}, {"member": "GeH(GeH₃)₂–GeH₃", "ωB97M-V": -18.9, "PBE0-D3(BJ)": -3.6, "r²SCAN-D4": -17.3, "LC-ωPBE-D3(BJ)": -12.0, "CCSD(T)": -6.6, "ωB97M-V in C-PCM": -13.5}], "agreement": {"margin": 4.0, "all methods": {"on_each_member's_sign": {"agree": 3, "disagree": 0, "too_close_to_tell": 1}, "on_each_pair's_order": {"agree": 5, "disagree": 0, "too_close_to_tell": 1}}, "PBE0-D3(BJ) against ωB97M-V": {"on_each_member's_sign": {"agree": 3, "disagree": 0, "too_close_to_tell": 1}, "on_each_pair's_order": {"agree": 5, "disagree": 0, "too_close_to_tell": 1}, "mean_difference": 19.4, "mean_absolute_difference_as_percent_of_the_mean_size": 35.3, "mean_absolute_difference_in_changes_between_members_as_percent_of_their_mean_size": 9.7}, "r²SCAN-D4 against ωB97M-V": {"on_each_member's_sign": {"agree": 4, "disagree": 0}, "on_each_pair's_order": {"agree": 5, "disagree": 0, "too_close_to_tell": 1}, "mean_difference": 4.4, "mean_absolute_difference_as_percent_of_the_mean_size": 8.0, "mean_absolute_difference_in_changes_between_members_as_percent_of_their_mean_size": 6.6}, "LC-ωPBE-D3(BJ) against ωB97M-V": {"on_each_member's_sign": {"agree": 4, "disagree": 0}, "on_each_pair's_order": {"agree": 5, "disagree": 0, "too_close_to_tell": 1}, "mean_difference": 11.4, "mean_absolute_difference_as_percent_of_the_mean_size": 20.7, "mean_absolute_difference_in_changes_between_members_as_percent_of_their_mean_size": 9.9}, "CCSD(T) against ωB97M-V": {"on_each_member's_sign": {"agree": 4, "disagree": 0}, "on_each_pair's_order": {"agree": 6, "disagree": 0}, "mean_difference": 9.98, "mean_absolute_difference_as_percent_of_the_mean_size": 18.2, "mean_absolute_difference_in_changes_between_members_as_percent_of_their_mean_size": 9.0}, "ωB97M-V in C-PCM against ωB97M-V": {"on_each_member's_sign": {"agree": 4, "disagree": 0}, "on_each_pair's_order": {"agree": 6, "disagree": 0}, "mean_difference": 1.6, "mean_absolute_difference_as_percent_of_the_mean_size": 4.1, "mean_absolute_difference_in_changes_between_members_as_percent_of_their_mean_size": 7.7}}}]}